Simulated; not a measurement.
{"formula": "V6IrGa", "space_group": "Pm-3", "property": "optical response and colour of a metal", "method": {"name": "r²SCAN", "program": "dft", "known_error": "In our tests on 21 metals, its reflectance near 633 nm missed the measured one by 4 percentage points in the median, but by 19 to 28 in copper, TiN and AuAl₂, and in an earlier test by 38 in VN."}, "notes": ["The spectrum is that of independent particles, without local fields or spin–orbit coupling. The free electrons' damping isn't calculated, but taken as 0.1 eV. The transitions between bands are smeared by 0.1 eV, and their lifetimes, which would smooth peaks and dips, are left out.", "A reflectance is a flat surface's at normal incidence, and the colour is that of its mirror reflection in daylight. They and ε are means over polarisations. The film is free-standing and has that mean ε, and the sunlight is AM1.5G. The sphere is far smaller than the wavelength, and a value for a range is a mean over photon energy.", "The lowest plasmon is taken as the first energy at which ε₁ rises through zero with an ε₂ under 2, or under 5 if that zero is sharp. The strongest peak of energy loss can lie far higher. Over 8 eV ε₁ often grazes zero, so the plasmon can be many eV wide, and another zero could have counted. Its energy hasn't been tested against measurement."], "values": {"unscreened_plasma_energy_of_free_electrons_eV": 3.08, "lowest_plasmon_eV": 17.89, "interband_onset_eV": null, "reflectance_percent": {"450 nm": 61, "550 nm": 64, "633 nm": 64, "650 nm": 64}, "permittivity_at_633_nm": {"ε1": -4.8, "ε2": 32}, "interband_ε2": {"0.5 eV": 105, "0.75 eV": 63, "1 eV": 62, "1.25 eV": 60, "1.5 eV": 44, "2 eV": 31, "3 eV": 18, "5 eV": 12}, "plasmonic_quality_−ε1/ε2_at_633_nm": 0.15, "colour_CIELAB": {"L*": 84, "a*": -2, "b*": 2, "C*": 3}, "sunlight_absorbed_by_an_opaque_piece_percent": 34, "daylight_through_a_10_nm_film_percent": 13, "absorption_of_a_small_sphere_in_water_um2_per_um3": {"400 to 700 nm": 10, "700 to 1350 nm": 2.9}, "mean_interband_ε2_from_800_to_2500_nm": 64}, "structure": {"cell": {"a": 4.751}, "sites": [["V", "6f", 0.2468, 0, 0.5], ["Ir", "1a", 0, 0, 0], ["Ga", "1b", 0.5, 0.5, 0.5]], "relaxed_in": "r²SCAN", "starting_structure": "a calculated one from the Open Quantum Materials Database"}, "ground_state": {"method": "r²SCAN", "program": "dft", "energy_above_hull_meV_per_atom": 12, "magnetic_order": "none"}, "notes_on_the_results": {"notes": ["The mean ε₁ first rises through zero at 0.74 eV, but with an ε₂ of 66 that is too damped to count as a plasmon. The lowest zero that is sharp, or has little loss, is the plasmon at 17.89 eV.", "The mean ε₂ of the transitions between bands is already over 1 at 0.3 eV, the lowest energy that is looked at, so no onset is given. A clear window, in which it stays under 1 just above the plasmon, is looked for only where the plasmon lies under 5 eV.", "The absorption of a small sphere of it in water has no strong, clear peak between 0.5 and 5 eV, but rises to 41 μm² per μm³ by 5 eV. The sphere's plasmon needs ε₁ near −3.5 and a small ε₂."]}, "run_times": {"this_property": ["r²SCAN single point with independent-particle optics (8 atoms, 9×9×9 k-mesh, 70 empty bands, k·p interpolation between the k-points): 6.7 min on 4 vCPUs (AMD EPYC)."]}}